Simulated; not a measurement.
{"formula": "Pd8Sb3", "space_group": "R-3c", "property": "electric field gradients and quadrupole couplings", "method": {"name": "r²SCAN", "program": "dft", "known_error": "In our tests on 74 crystals, 83 quadrupole couplings of various elements lay typically 10% from the measured ones, and within 25% four times in five, though small ones can be far off."}, "notes": ["Spin–orbit coupling is left out, which can move the gradients at and beside Sb. In our tests it moved some heavy elements' by next to nothing, and Bi's in Bi₂Se₃ by over half."], "caution": "Some of these results are doubtful; see the notes after them.", "values": {"sites": null}, "structure": {"cell": {"a": 7.664, "c": 43.42}, "sites": [["Pd", "12c", 0, 0, 0.0614], ["Pd", "12c", 0, 0, 0.2184], ["Pd", "36f", 0.0025, 0.2595, 0.1145], ["Pd", "36f", 0.0062, 0.3621, 0.8508], ["Sb", "6b", 0, 0, 0], ["Sb", "12c", 0, 0, 0.1574], ["Sb", "18e", 0.3181, 0, 0.25]], "relaxed_in": "r²SCAN", "starting_structure": "a measured one from the Crystallography Open Database"}, "ground_state": {"method": "r²SCAN", "program": "dft", "energy_above_hull_meV_per_atom": 0, "magnetic_order": "none"}, "notes_on_the_results": {"notes": ["The gradients are for atoms at rest. Vzz is the tensor's principal value of largest size, in 10²¹ V/m², and η its asymmetry. C_Q is the size of eQVzz/h, for ¹²¹Sb, which has spin 5/2 and Q = −543 mb (Stone, IAEA, INDC(NDS)-0833, 2021). A site's number counts its element's sites in the structure's order. None is given as a value, since a gradient at Sb didn't settle.", "At Sb1, Vzz = +7.67 along c (towards a neighbouring Pd) and η = 0, so ¹²¹Sb has C_Q = 101 MHz and its highest NQR line at 30.2 MHz.", "The gradient at Sb2 didn't settle, since its Vzz of about −0.53 changes by 0.21 on a coarser mesh of k-points.", "At Sb3, Vzz = +7.65 at 78° to its shortest bond (to Pd) and η = 0.60, so ¹²¹Sb has C_Q = 100 MHz and its highest NQR line at 28.4 MHz.", "By Löwdin's projections, Sb1's p orbital along the axis of Vzz holds 1.09 electrons, and the two across it 1.15 each on average; Sb3's p orbital along the axis of Vzz holds 1.10 electrons, and the two across it 1.13 each on average. These counts move charge from anions to cations, so they compare only between sites with like neighbours, and to about 0.03 electron. In our tests an imbalance of under 0.2 electron followed the gradient poorly.", "Vzz at other sites: Pd1 +0.79, Pd2 +0.78, Pd3 −2.44, Pd4 +2.34 (with η = 0.83, so of unsure sign).", "At another element's site that isn't called unsure, a coarser mesh of k-points may change the gradient by up to a quarter, or by 0.04 × 10²¹ V/m² where it is small."]}, "run_times": {"this_property": ["r²SCAN single point with electric field gradients, 2 runs (44 atoms): 35 s (100 k-points) and 58 s (196 k-points) on 16 vCPUs (AMD EPYC).", "r²SCAN single point (44 atoms, 196 k-points): 1.9 min on 16 vCPUs (AMD EPYC).", "Together these used 56 vCPU-minutes."]}}